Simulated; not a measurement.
{"formula": "TiNi", "space_group": "Pm-3m", "property": "relaxed structure and ground state", "method": {"name": "r²SCAN", "program": "ABINIT 10.8.3", "in_general": "The crystal is relaxed with density functional theory in ABINIT, a plane-wave PAW code, using r²SCAN, a meta-GGA functional, with spin. DFT starts from a learned potential's guess (PET-MAD or PET-OMat) where that lies near the starting structure, and from the starting structure too where the guess goes far. A few collinear magnetic orders are tried wherever a moment survives, and the relaxation keeps the starting symmetry unless such an order lowers it. All this is at 0 K, for perfectly ordered crystals, without zero-point energy, spin–orbit coupling, a Hubbard U or long-range dispersion forces. ABINIT's PAW files are the JTH set, which was made with PBE."}, "values": {"volume_Å3_per_atom": 13.43, "density_g_per_cm3": 6.59, "formation_energy_eV_per_atom": -0.329, "band_gap_eV": 0.0, "magnetic_order": "none"}, "structure": {"cell": {"a": 2.995}, "sites": [["Ti", "1a", 0, 0, 0], ["Ni", "1b", 0.5, 0.5, 0.5]], "relaxed_in": "r²SCAN", "starting_structure": "a calculated one from the Materials Project", "before_relaxation": {"space_group": "Pm-3m", "cell": {"a": 2.988}, "sites": [["Ti", "1a", 0, 0, 0], ["Ni", "1b", 0.5, 0.5, 0.5]]}}, "notes_on_the_results": {"notes": ["Relaxed TiNi: space group Pm-3m, 2 atoms in the primitive cell, 13.43 Å³ per atom, 6.59 g/cm³", "Neighbours: Ti has 8 Ni at 2.59 Å and 6 Ti at 2.99 Å. Ni has 8 Ti at 2.59 Å and 6 Ni at 2.99 Å.", "Formation energy: −0.329 eV per atom, from ω-Ti (space group P6/mmm, lower in r²SCAN than its usual form) and ferromagnetic fcc Ni (space group Fm-3m).", "Magnetism: no moments.", "This is the lowest state found from six collinear starts. On the structure relaxed from parallel spins, rougher runs with fewer k-points give the states these energies in meV per Ti: parallel, −0.8; no moments, 0. With each relaxed and with the full k-points, none of them keeps its moments.", "Band gap (r²SCAN): none, so it is a metal. The density of states at the Fermi level, averaged over about 0.1 eV, is 1.23 per eV per atom."]}, "run_times": {"this_calculation": ["ABINIT, r²SCAN single point, 13 runs (light settings): from 43 s (2 atoms, 1,458 k-points) to 9.9 min (4 atoms, 1,024 k-points, spin-polarised) on 16 vCPUs, summing to 42 min.", "The learned potential PET-OMat, finite-difference Hessian to precondition DFT's relaxation, 5 runs (2 atoms): 7 to 10 s each on 4 vCPUs (AMD EPYC), summing to 43 s.", "ABINIT, r²SCAN relaxation, 5 runs (2 atoms, 2 steps): from 2.1 min (4,000 k-points) to 7.0 min (4,000 k-points, spin-polarised) on 16 vCPUs, summing to 22 min.", "ABINIT, r²SCAN single point with band energies (2 atoms, 1,458 k-points, bands at 146 k-points): 52 s on 16 vCPUs (AMD EPYC).", "Together these used 17 vCPU-hours."]}}